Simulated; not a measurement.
{"formula": "V2AuSn", "space_group": "I4/mmm", "property": "magnetocrystalline anisotropy and orbital moments", "method": {"name": "r²SCAN with spin–orbit coupling, in the projected form, by second variation, summed by tetrahedra", "program": "dft", "known_error": "On 20 ferromagnetic metals in our tests, given their measured structures and orders, it had the measured easy direction for 16 and the anisotropy constant within a factor of two for 10, but another order can reverse its sign. r²SCAN has no unique form for spins that can tilt. On 60 random magnets with small cells, in the DFT code but with smearing, older PAW data and coarser k-meshes, the spin–orbit part in its multicollinear form, which we trust less, differed from the projected form's by a median of 21%, and had the other sign for 6. In the projected form, second variation came within 10% of self-consistent runs for 56 of the 58 of those that had both."}, "notes": ["In the calculated order, spins are opposed in all of the V–V pairs at 2.84 Å and in none at 4.01 Å. The real crystal's pattern can be another.", "The anisotropy is for 0 K, and includes the dipolar energy. We haven't tested the orbital moments against measurements.", "The remaining notes are on the crystal's structure and ground state.", "r²SCAN can give a metal moments that are too large, or that the real one lacks, and can choose the wrong order.", "r²SCAN's large moments on V made several metals' volumes over 5% too large in our tests."], "caution": "Some of these results are doubtful; see the notes after them.", "values": {"anisotropy_constant_MJ_per_m3": 0.3, "anisotropy_energy_meV_per_magnetic_atom": 0.063, "easy_axis": "c", "direction_is_clear_of_the_k_point_error": true, "orbital_moments_μB": {"spins along c": {"V": -0.032}, "spins along a": {"V": -0.032}}}, "structure": {"cell": {"a": 4.013, "c": 8.379}, "sites": [["V", "4d", 0, 0.5, 0.25], ["Au", "2a", 0, 0, 0], ["Sn", "2b", 0, 0, 0.5]], "relaxed_in": "r²SCAN", "starting_structure": "a calculated one from the Alexandria database"}, "ground_state": {"method": "r²SCAN", "program": "dft", "energy_above_hull_meV_per_atom": 0, "magnetic_order": "antiferromagnetic"}, "notes_on_the_results": {"notes": ["Spin–orbit coupling is added to the collinear state by second variation. In r²SCAN the spin moments within atomic spheres are V ±2.10 μB.", "The easy axis is c. Spins at right angles to it, along a, cost 0.063 meV per magnetic atom more, so K = 0.299 MJ/m³, to within about 0.103 from the k-points and how they are summed.", "In meV per magnetic atom, the energy along a less that along c is made of +0.085 from spin–orbit coupling in second variation with smearing, −0.043 from removing the smearing and +0.021 from the dipolar fields between the atoms (without a sample's shape). Half the change in each element's spin–orbit energy is V +0.081, Au +0.077, Sn −0.088. That splits what two elements cause together equally between them, and would add up to the first part if second order were exact. The shares leave out what removing the smearing adds, so they are at best a rough guide to which element causes the anisotropy.", "Orbital moments are means over a site's atoms, projected on orthogonalised (Löwdin) atomic orbitals, in second variation, and positive where parallel to the atom's spin.", "The elements' parts nearly cancel, so second variation may be far off a self-consistent result.", "The dipolar part is summed over the spin density of the run without spin–orbit coupling. It leaves out each atom's field on itself, taking an atom to be all the points that lie nearest to it. With touching spheres as the atoms, it would be +0.023 meV per magnetic atom, in place of +0.021.", "In its projected form, r²SCAN sees the spin density only along the direction that is being tested, so a tilt of the spins away from that direction has no exchange field.", "The finest k-mesh has 16,200 points. The directions' energies are summed on it by tetrahedra, which have no smearing but converge more slowly with the k-mesh. The density, the spin and orbital moments and the elements' shares have a Gaussian smearing of 0.1 eV. The PAW data and the cutoff, of 462 eV, are the defaults of the DFT code."]}, "run_times": {"this_property": ["r²SCAN single point (4 atoms, 600 k-points, spin-polarised): 9 s on 4 vCPUs (Intel Xeon).", "NumPy and SciPy, dipolar sum over the spin density: 1 s on 4 vCPUs (Intel Xeon).", "r²SCAN single point with force-theorem magnetic anisotropy, continued from the converged state, 2 runs (4 atoms, 600 k-points, spin-polarised): 71 s (4,800-point k-mesh for the non-self-consistent bands) and 3.1 min (16,200-point k-mesh for the non-self-consistent bands) on 4 vCPUs (Intel Xeon).", "Together these used 18 vCPU-minutes."]}}